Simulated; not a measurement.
{"material": "P4/mmm NbIr(100) on P-3m1 ZrTe₂(0001)", "family": "joints between two conductors", "design": {"substrate": "ZrTe2", "film": "NbIr", "fit": 1}, "method": "One abrupt interface between two stoichiometric slabs in vacuum, at 0 K, with the film strained to the substrate. Indices are on the axes of each space group's standard setting. Each crystal was relaxed beforehand in r²SCAN+rVV10 in VASP. The learned potential PET-MAD ranked its faces and endings, and with D3 chose the arrangement, and but for magnetic metals and some other magnets set the film's thinning and inner displacements and each slab's far face, which DFT holds as they are. r²SCAN+rVV10 in our DFT code (PAW, 480 eV, dipole correction) relaxed up to 6 Å on each side of the interface, and the same atoms of each slab alone, for up to three pairs of endings. The values are those of the pair with the highest work of separation less the cost of its two cuts, which is the potential's less what the bare slabs gain in DFT.", "check_against_measurements": {"summary": "The works were compared with published values for 30 pairs. The 6 pairs of solid elements, whose values rest on estimated surface energies, were 0.27 J/m² off (root mean square), but the 24 of a metal on a carbide, nitride or boride, mostly measured as liquid drops and then raised by 28% (the median by which the solid metals' calculated surface energies exceed their liquids' measured surface tensions), were 1.3 J/m² too high on average, and their differences hardly beat predicting none (1.15 against 1.26 J/m²). The work functions of 41 faces, nearly all of elements, were 0.31 eV off, and 0.11 eV too low on average. Works between other compounds, and the distance, are unchecked. About a fifth of the library was added after this comparison: most of its magnets, ordered alloys and semimetals, every crystal of over 24 atoms, and those with Pr, Nd or a noble gas.", "properties": {"work of separation": {"bar": "missed, with an error in a change of 1.18 J/m², against a bar of 0.45 and 1.44 for predicting no change", "least_change_taken_as_resolved": "1.45 J/m²"}, "contact potential": {"bar": "missed, with an error in a change of 0.41 eV, against a bar of 0.30 and 0.82 for predicting no change", "least_change_taken_as_resolved": "0.45 eV"}}}, "warnings": ["Nothing tests whether the two crystals would react, or whether this interface could be grown. Other faces, endings or oxygen contents can give very different values."], "substrate": {"formula": "ZrTe2", "space_group": "P-3m1", "lattice_lengths_A": [3.989, 3.989, 6.779], "face": "(0001)", "cells_in_the_ending": 1, "outer_planes_before_relaxing": "Te, Zr at 1.8 Å", "bare_work_function_eV": 5.06}, "film": {"formula": "NbIr", "space_group": "P4/mmm", "lattice_lengths_A": [2.853, 2.853, 3.857], "face": "(100)", "cells_in_the_ending": 1, "outer_planes_before_relaxing": "Nb, Ir at 1.4 Å, Nb at 2.9 Å", "note": "The lattice lengths are the unstrained crystal's, and the bare levels the strained film's.", "bare_work_function_eV": 3.83}, "fit": "5 cells of NbIr(100) on 4 of ZrTe₂(0001), with [001] along [11-20], in 55.1 Å² and 74 atoms; the film is strained by +3.4% and −3.1% in the plane and −0.5% along its normal", "values": {"work_of_separation_J_per_m2": 1.73, "shortest_distance_across_A": 2.79, "contact_potential_eV": -1.24}, "standard_errors": {"work_of_separation_J_per_m2": 0.07, "contact_potential_eV": 0.39, "shortest_distance_across_A": 0.12}, "definitions": {"work_of_separation_J_per_m2": "The energy to part the interface into two relaxed slabs, with the film still strained.", "shortest_distance_across_A": "The shortest distance between an atom of the substrate and one of the film.", "contact_potential_eV": "The film's work function less the substrate's, on the bare faces that join.", "standard_errors": "Rough allowances for tied endings, a field in a slab, charge in r²SCAN's bands or a semimetal's gap on the k-mesh. They aren't statistical, and leave out the method's own error."}, "search": ["the learned potential PET-MAD, with D3's dispersion, relaxed 32 placings of 2 pairs of endings, and has a work of separation of 1.99 J/m² for this one", "ZrTe₂ ends, before relaxing and in one cell of its face, in Te, Zr at 1.8 Å", "NbIr ends, before relaxing and in one cell of its face, in Nb, Ir at 1.4 Å, Nb at 2.9 Å", "NbIr's (100) is (110) on the fcc-like axes that are often used for it"], "other_endings": ["in the same DFT with NbIr ending in Ir, Nb at 1.4 Å, Ir at 2.9 Å, which ranks 0.17 J/m² behind: contact potential −0.46 eV and work of separation 1.59 J/m² (its joined cell's furthest atom, of Zr, moved 0.90 Å; less sure, for a slab that may have changed form)", "another pair of endings ties with the first, in this ranking or in the potential's alone, so its values could have come first"], "bonding": "shortest distance across 2.79 Å (Nb–Te, the film's atom first); contacts within 1.17 times their covalent radii and 0.7 Å of both atoms' shortest: Nb–Te 18.1 per nm² at 2.79–3.16 Å", "structure": {"cell_A": [[3.989, 0.0, 0.0], [0.0, 13.817, 0.0], [0.0, 0.0, 38.4]], "symbols": "Te Zr Te Te Zr Te Te Zr Te Te Zr Te Te Zr Te Te Zr Te Te Zr Te Te Zr Te Ir Nb Ir Nb Ir Nb Ir Nb Ir Nb Ir Nb Ir Nb Ir Nb Ir Nb Ir Nb Ir Nb Ir Nb Ir Nb Ir Nb Ir Nb Ir Nb Ir Nb Ir Nb Ir Nb Ir Nb Ir Nb Ir Nb Ir Nb Ir Nb Ir Nb", "substrate_atoms": 24, "positions_from_the_learned_potential_A": [[1.99, 1.15, 6.63], [3.98, 13.8, 8.4], [3.98, 2.3, 10.16], [2.0, 1.23, 13.49], [0.0, 0.08, 15.24], [3.98, 2.53, 16.82], [3.98, 4.6, 6.63], [1.98, 3.44, 8.4], [1.98, 5.75, 10.16], [3.99, 4.61, 13.21], [1.99, 3.75, 15.06], [1.99, 5.84, 17.12], [1.99, 8.05, 6.63], [3.98, 6.89, 8.4], [3.98, 9.21, 10.16], [1.99, 7.93, 13.29], [3.99, 6.79, 15.1], [0.0, 9.18, 16.76], [3.98, 11.51, 6.63], [1.98, 10.35, 8.4], [1.98, 12.66, 10.16], [0.0, 11.62, 13.38], [1.99, 10.23, 14.9], [2.0, 12.48, 16.89], [2.0, 2.99, 31.77], [0.0, 1.61, 30.61], [2.0, 2.99, 29.08], [0.01, 1.61, 27.66], [2.0, 2.99, 26.23], [0.01, 1.61, 24.81], [2.0, 3.0, 23.4], [0.01, 1.63, 22.08], [2.0, 3.0, 20.49], [0.01, 1.47, 19.36], [2.0, 5.76, 31.77], [0.0, 4.38, 30.61], [2.0, 5.76, 29.08], [0.01, 4.37, 27.66], [2.0, 5.76, 26.23], [0.01, 4.37, 24.81], [2.0, 5.76, 23.35], [0.01, 4.38, 21.95], [2.0, 5.76, 20.44], [0.01, 4.37, 19.12], [2.0, 8.52, 31.77], [0.0, 7.14, 30.61], [2.0, 8.52, 29.08], [0.01, 7.14, 27.66], [2.0, 8.52, 26.23], [0.01, 7.14, 24.81], [2.0, 8.49, 23.39], [0.01, 7.11, 21.91], [2.0, 8.48, 20.47], [0.01, 7.1, 18.98], [2.0, 11.28, 31.77], [0.0, 9.9, 30.61], [2.0, 11.28, 29.08], [0.01, 9.9, 27.66], [2.0, 11.28, 26.23], [0.01, 9.9, 24.81], [2.0, 11.29, 23.4], [0.01, 9.87, 22.1], [2.0, 11.29, 20.54], [0.01, 9.96, 19.42], [2.0, 0.23, 31.77], [0.0, 12.67, 30.61], [2.0, 0.23, 29.08], [0.01, 12.66, 27.66], [2.0, 0.23, 26.23], [0.01, 12.66, 24.81], [2.0, 0.22, 23.39], [0.01, 12.66, 21.96], [2.0, 0.2, 20.52], [0.0, 12.65, 19.02]], "relaxed_positions_A": [[1.99, 1.15, 6.63], [3.98, 13.8, 8.4], [3.98, 2.3, 10.16], [2.0, 1.26, 13.43], [0.0, 0.08, 15.13], [3.99, 2.49, 16.82], [3.98, 4.6, 6.63], [1.98, 3.44, 8.4], [1.98, 5.75, 10.16], [3.99, 4.62, 13.24], [2.0, 3.75, 15.07], [2.0, 5.81, 17.22], [1.99, 8.05, 6.63], [3.98, 6.89, 8.4], [3.98, 9.21, 10.16], [2.0, 7.92, 13.31], [3.99, 6.8, 15.12], [0.0, 9.19, 16.76], [3.98, 11.51, 6.63], [1.98, 10.35, 8.4], [1.98, 12.66, 10.16], [0.0, 11.59, 13.34], [2.0, 10.22, 14.9], [2.0, 12.54, 16.85], [1.99, 2.98, 31.77], [0.0, 1.6, 30.61], [2.0, 2.98, 29.08], [0.01, 1.59, 27.66], [2.0, 2.98, 26.23], [0.01, 1.59, 24.81], [2.0, 2.98, 23.44], [0.01, 1.6, 22.1], [2.0, 2.98, 20.58], [0.01, 1.47, 19.41], [1.99, 5.74, 31.77], [0.0, 4.36, 30.61], [2.0, 5.74, 29.08], [0.01, 4.36, 27.66], [2.0, 5.74, 26.23], [0.01, 4.36, 24.81], [2.0, 5.74, 23.38], [0.01, 4.37, 21.97], [2.0, 5.75, 20.5], [0.01, 4.39, 19.2], [1.99, 8.5, 31.77], [0.0, 7.12, 30.61], [2.0, 8.5, 29.08], [0.01, 7.12, 27.66], [2.0, 8.5, 26.23], [0.01, 7.12, 24.81], [2.0, 8.48, 23.42], [0.01, 7.11, 21.92], [2.0, 8.51, 20.52], [0.0, 7.15, 19.03], [1.99, 11.27, 31.77], [0.0, 9.89, 30.61], [2.0, 11.27, 29.08], [0.01, 9.88, 27.66], [2.0, 11.27, 26.23], [0.01, 9.88, 24.81], [2.0, 11.27, 23.43], [0.01, 9.87, 22.1], [2.0, 11.3, 20.59], [0.01, 10.02, 19.43], [1.99, 0.21, 31.77], [0.0, 12.65, 30.61], [2.0, 0.21, 29.08], [0.01, 12.65, 27.66], [2.0, 0.21, 26.23], [0.01, 12.65, 24.81], [2.0, 0.2, 23.43], [0.01, 12.64, 21.97], [2.0, 0.2, 20.58], [0.01, 12.68, 19.01]], "largest_force_eV_per_A": 0.037}, "run_times": ["structure search with the learned potential PET-MAD and D3 (74 atoms): 108 s on 16 vCPUs (AMD EPYC).", "r²SCAN+rVV10 relaxation of a slab in our DFT code, 5 runs (24 to 74 atoms): 21 to 362 s each on 16 vCPUs (AMD EPYC, Intel Xeon).", "r²SCAN+rVV10 single point of a slab in our DFT code, 5 runs (24 to 74 atoms): 8 to 138 s each on 16 vCPUs (AMD EPYC, Intel Xeon)."]}